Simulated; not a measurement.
{"formula": "Rb3Sc2TiTe6", "space_group": "C2/m", "property": "altermagnetism and spin splitting", "method": {"name": "r²SCAN+rVV10", "program": "dft", "known_error": "Its classing of a given order agreed with a second analysis for all 137 antiferromagnets in our tests, so it is as sure as the calculated order and structure."}, "notes": ["These values belong to the calculated collinear order, which may well not be the real one, and another order would have others.", "The values leave out spin–orbit coupling.", "The remaining notes are on the crystal's structure and ground state.", "The ground state leaves out spin–orbit coupling, which may narrow its gap.", "Without a U, the gap in r²SCAN+rVV10 of a compound with moments on an open d shell can be several times too narrow.", "r²SCAN+rVV10 can choose the wrong magnetic order, or give one to a crystal that really has none."], "caution": "The crystal's structure or ground state is in some doubt; see the notes after the results.", "values": {"is_altermagnet": false, "largest_spin_moment_within_a_sphere_μB": 0.91}, "structure": {"cell": {"a": 7.386, "b": 12.796, "c": 8.734, "beta": 106.36}, "sites": [["Rb", "2a", 0, 0, 0], ["Rb", "4g", 0, 0.3311, 0], ["Sc", "4h", 0, 0.1667, 0.5], ["Ti", "2d", 0, 0.5, 0.5], ["Te", "4i", 0.2365, 0, 0.6898], ["Te", "8j", 0.2267, 0.3367, 0.6893]], "relaxed_in": "r²SCAN+rVV10", "starting_structure": "a calculated one from the Alexandria database"}, "ground_state": {"method": "r²SCAN+rVV10", "program": "dft", "energy_above_hull_meV_per_atom": 18, "magnetic_order": "antiferromagnetic"}, "notes_on_the_results": {"notes": ["In the calculated order, spins are opposed in 2/3 of the Ti–Ti pairs at 7.39 Å and in none at 8.73 Å. The real crystal's pattern can be another.", "It isn't an altermagnet, since a translation takes one spin's atoms to the other's, which makes the two spins' bands the same at every k-point. None of the orders that were searched is one.", "The remaining notes are on the crystal's structure and ground state.", "In its magnetic order, a distortion strains the crystal by up to 0.2% and shifts atoms by up to 0.02 Å, which is averaged out in the structure that is given."]}}